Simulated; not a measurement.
{"material": "amorphous NbSmO₄ on Ge", "family": "amorphous insulators on silicon, germanium and other cubic channels", "design": {"channel": "Ge", "host": "Sm", "guest": "Nb", "share": 0.5, "nitrogen": 0}, "what": "one cell of amorphous NbSmO₄", "formula": "Nb16Sm16O64", "method": "Quenched from the melt with the learned potential PET-MAD, which also gave the vibrations, and relaxed with its cell in r²SCAN (our DFT code). The gap with vibrations is from one snapshot, so its difference from the gap at rest is noisy. A gap is at Γ. It passes over one filled level for every 20 anions, and up to as many empty ones that are spread over fewer than ten atoms. The number of empty levels that are passed over is 0 in r²SCAN, 0 in HSE06, and in dielectric-dependent PBE0 0 at rest and 1 in the snapshot. So those four gaps may not all end on the same level. With no empty level passed over in each, and the same filled ones, the gaps would be 3.60, 4.65, 5.15 and 4.64 eV. Our DFT code is version 0.2.0, and VASP is version 6.6.1, in our patched build r10. PET-MAD gives forces in two ways, as the gradient of its energy and by a quicker direct prediction, which needn't agree with it. This cell was quenched with the gradient, and the glasses in the method's own check against measurements with the direct forces. The optical permittivity is from r²SCAN in VASP.", "check_against_measurements": {"summary": "This method failed its check, against internal photoemission from one group on 12 channels and photoemission from seven groups on silicon. Between channels, a change in the insulator's conduction edge over the channel's valence edge was 0.68 eV off (root mean square), where 0.5 was allowed and predicting no change gives 0.70. A change of insulator was 0.69 eV off for electrons, against 0.64, and 0.87 for holes, against 0.92. Without silica, both were about twice as far off as predicting no change. Against internal photoemission, the conduction edges of insulators other than silica lay 0.5 eV too low on silicon, on average, and 0.5 eV too high on germanium. Barriers for holes were 0.7 eV too high on average, and Al₂O₃'s and HfO₂'s on silicon 0.9 to 2.3 eV too high. Nine of the alloy channels weren't compared, SiGe among them. The channel's gap, which the barrier for electrons subtracts, is unchecked, as are the density, the permittivity and the bonds.", "properties": {}}, "known_limit": "Where our DFT code holds a lanthanide's 4f shell in the core, it uses pslibrary's PAW files with an added f projector. That projector was set by agreement with VASP, so a repeat in VASP isn't wholly independent.", "caveats": ["The learned potential treated Sm as Y. DFT has Sm with its 4f shell in the core, so the edges leave out any 4f levels.", "By our own rule, a cell is partly crystallised if its cations' strongest Bragg peak is over half a perfect crystal's. Glassy ones have 0.15 to 0.4 of it, and some lie between.", "The hybrid's gaps of these glasses can miss those of real films by about 2 eV either way. Silica's is 9.9 eV against a measured 8.9 (Afanas'ev and Stesmans, 2000)."], "quench_ps": 14.7, "partly_crystallised": false, "density_g_cm3": 6.166, "optical_permittivity_zz": 4.541, "gap_ev": {"r2scan": 3.599, "hse06": 4.65, "dielectric_dependent_pbe0": 5.146, "dielectric_dependent_pbe0_with_vibrations": 4.796}, "cations": {"Nb": {"anions_around": 5.875, "median_bond_angstrom": 1.981}, "Sm": {"anions_around": 7.625, "median_bond_angstrom": 2.409}}, "largest_force_left_ev_angstrom": 0.1, "structure_from_learned_potential": {"lattice_angstrom": [[10.936, 0.0, 0.0], [0.0, 10.936, 0.0], [0.0, 0.0, 10.936]], "sites_fractional": [["O", 0.8943, 0.5603, 0.5079], ["Nb", 0.7156, 0.9875, 0.2865], ["O", 0.4323, 0.9669, 0.7557], ["O", 0.0357, 0.3159, 0.7975], ["Sm", 0.3344, 0.433, 0.5455], ["O", 0.9866, 0.4119, 0.3315], ["O", 0.1625, 0.5932, 0.2543], ["Sm", 0.5874, 0.213, 0.5526], ["O", 0.0991, 0.685, 0.7314], ["O", 0.7143, 0.3571, 0.4565], ["O", 0.6749, 0.8651, 0.4291], ["O", 0.6079, 0.8576, 0.8968], ["O", 0.781, 0.6728, 0.0043], ["O", 0.9733, 0.951, 0.5317], ["Nb", 0.2238, 0.8624, 0.0382], ["Nb", 0.0022, 0.3398, 0.9738], ["O", 0.0316, 0.21, 0.0697], ["O", 0.4387, 0.0765, 0.5158], ["Sm", 0.7466, 0.6759, 0.8052], ["O", 0.5452, 0.6478, 0.8739], ["O", 0.2522, 0.1461, 0.7088], ["O", 0.2577, 0.7998, 0.3682], ["Sm", 0.7776, 0.9438, 0.5922], ["Sm", 0.9767, 0.0238, 0.1135], ["Nb", 0.4428, 0.1232, 0.113], ["O", 0.1497, 0.5431, 0.495], ["O", 0.3712, 0.6551, 0.7088], ["O", 0.8985, 0.6399, 0.2499], ["O", 0.3445, 0.796, 0.8988], ["O", 0.0461, 0.7522, 0.429], ["O", 0.7181, 0.3023, 0.6851], ["O", 0.3333, 0.1292, 0.2527], ["Sm", 0.5788, 0.4406, 0.3165], ["Nb", 0.7947, 0.5698, 0.1376], ["O", 0.6175, 0.7759, 0.6555], ["Sm", 0.2364, 0.6158, 0.8662], ["O", 0.559, 0.0553, 0.2666], ["O", 0.4754, 0.3367, 0.4518], ["Sm", 0.8637, 0.2537, 0.3613], ["Sm", 0.3891, 0.9573, 0.3509], ["O", 0.843, 0.2466, 0.9075], ["O", 0.3807, 0.4678, 0.9248], ["O", 0.1221, 0.9648, 0.943], ["O", 0.8485, 0.8314, 0.7431], ["Sm", 0.7081, 0.2747, 0.0652], ["O", 0.1959, 0.3201, 0.2377], ["O", 0.922, 0.0836, 0.7098], ["O", 0.6914, 0.8815, 0.1601], ["Sm", 0.5494, 0.7606, 0.0791], ["Nb", 0.4656, 0.7913, 0.7613], ["Sm", 0.0375, 0.4952, 0.6594], ["O", 0.7971, 0.1287, 0.2006], ["O", 0.2236, 0.4595, 0.7202], ["Sm", 0.2314, 0.7237, 0.5619], ["O", 0.753, 0.3969, 0.2164], ["Nb", 0.0538, 0.9178, 0.3911], ["Sm", 0.2697, 0.3025, 0.8248], ["O", 0.8528, 0.5133, 0.7386], ["Nb", 0.5273, 0.4694, 0.8239], ["O", 0.6283, 0.5298, 0.686], ["Nb", 0.3218, 0.0182, 0.6323], ["Nb", 0.6939, 0.0045, 0.8941], ["O", 0.197, 0.8995, 0.6548], ["O", 0.6306, 0.6003, 0.1796], ["Sm", 0.031, 0.8952, 0.7681], ["Nb", 0.7631, 0.4688, 0.5841], ["O", 0.2078, 0.2856, 0.492], ["Nb", 0.553, 0.7333, 0.475], ["Nb", 0.1912, 0.1993, 0.3517], ["Nb", 0.0218, 0.5684, 0.366], ["O", 0.9106, 0.9298, 0.289], ["O", 0.5168, 0.2873, 0.1557], ["O", 0.3399, 0.2061, 0.004], ["O", 0.2102, 0.0205, 0.4396], ["Nb", 0.8773, 0.2407, 0.7311], ["O", 0.7421, 0.1014, 0.4532], ["O", 0.4174, 0.8343, 0.5594], ["Sm", 0.3239, 0.3894, 0.1112], ["O", 0.3499, 0.7207, 0.1263], ["O", 0.0318, 0.1344, 0.327], ["O", 0.634, 0.4063, 0.9301], ["O", 0.1561, 0.4221, 0.9762], ["Nb", 0.3197, 0.6586, 0.2825], ["O", 0.4026, 0.9524, 0.095], ["O", 0.8914, 0.4502, 0.0376], ["O", 0.5996, 0.1072, 0.0001], ["O", 0.4925, 0.7747, 0.3142], ["O", 0.8481, 0.9865, 0.9571], ["O", 0.6795, 0.0592, 0.7343], ["O", 0.9204, 0.3321, 0.5815], ["O", 0.1435, 0.9224, 0.1837], ["O", 0.1357, 0.7263, 0.0042], ["O", 0.3963, 0.6152, 0.4583], ["O", 0.449, 0.348, 0.7179], ["O", 0.6486, 0.5916, 0.4624], ["O", 0.402, 0.5062, 0.246]]}, "structure_after_r2scan": {"lattice_angstrom": [[10.928, -0.012, -0.099], [-0.012, 11.344, -0.166], [-0.099, -0.166, 10.683]], "sites_fractional": [["O", 0.894, 0.5407, 0.4871], ["Nb", 0.7108, 0.9915, 0.2859], ["O", 0.4319, 0.01, 0.7138], ["O", 0.0433, 0.3349, 0.7915], ["Sm", 0.3334, 0.4305, 0.5287], ["O", 0.9949, 0.4081, 0.2922], ["O", 0.1631, 0.5812, 0.2398], ["Sm", 0.572, 0.2063, 0.5598], ["O", 0.1062, 0.6892, 0.7238], ["O", 0.7089, 0.3553, 0.454], ["O", 0.6776, 0.8614, 0.4119], ["O", 0.5877, 0.8457, 0.8818], ["O", 0.7516, 0.6728, 0.0074], ["O", 0.9837, 0.9072, 0.5586], ["Nb", 0.2233, 0.8786, 0.0428], ["Nb", 0.0098, 0.362, 0.9739], ["O", 0.0624, 0.2511, 0.088], ["O", 0.3895, 0.0992, 0.4888], ["Sm", 0.7086, 0.6748, 0.8022], ["O", 0.521, 0.6111, 0.8967], ["O", 0.2002, 0.1109, 0.7578], ["O", 0.2517, 0.7828, 0.3541], ["Sm", 0.781, 0.9454, 0.5925], ["Sm", 0.0015, 0.0619, 0.1359], ["Nb", 0.4464, 0.116, 0.098], ["O", 0.1461, 0.5357, 0.4873], ["O", 0.3856, 0.694, 0.7064], ["O", 0.8947, 0.6303, 0.2405], ["O", 0.346, 0.8412, 0.8874], ["O", 0.0402, 0.7334, 0.4127], ["O", 0.7249, 0.308, 0.6867], ["O", 0.3123, 0.1378, 0.2435], ["Sm", 0.5765, 0.4251, 0.2947], ["Nb", 0.7894, 0.5583, 0.1279], ["O", 0.6197, 0.7902, 0.6432], ["Sm", 0.2817, 0.6227, 0.8807], ["O", 0.5531, 0.05, 0.2686], ["O", 0.4757, 0.3277, 0.441], ["Sm", 0.8768, 0.2653, 0.3698], ["Sm", 0.3743, 0.9462, 0.3361], ["O", 0.867, 0.2675, 0.908], ["O", 0.39, 0.4244, 0.9407], ["O", 0.1227, 0.9872, 0.9652], ["O", 0.8284, 0.8616, 0.8039], ["Sm", 0.7161, 0.2367, 0.0508], ["O", 0.2361, 0.3438, 0.345], ["O", 0.9126, 0.0973, 0.6909], ["O", 0.6988, 0.8995, 0.1399], ["Sm", 0.5564, 0.7497, 0.0819], ["Nb", 0.4513, 0.8449, 0.7467], ["Sm", 0.0407, 0.5062, 0.6647], ["O", 0.8017, 0.1301, 0.219], ["O", 0.2479, 0.4796, 0.7199], ["Sm", 0.2401, 0.7165, 0.5549], ["O", 0.7603, 0.3902, 0.1911], ["Nb", 0.0496, 0.892, 0.3969], ["Sm", 0.2653, 0.2985, 0.8085], ["O", 0.8422, 0.5363, 0.7228], ["Nb", 0.529, 0.4437, 0.8417], ["O", 0.6093, 0.5161, 0.6872], ["Nb", 0.2783, 0.0449, 0.6263], ["Nb", 0.7179, 0.9724, 0.8945], ["O", 0.2227, 0.8918, 0.6642], ["O", 0.6324, 0.5919, 0.1904], ["Sm", 0.0513, 0.8716, 0.7858], ["Nb", 0.7477, 0.4739, 0.5797], ["O", 0.2296, 0.2387, 0.5668], ["Nb", 0.5551, 0.736, 0.4637], ["Nb", 0.2221, 0.1897, 0.3912], ["Nb", 0.0163, 0.5551, 0.3561], ["O", 0.9143, 0.9425, 0.306], ["O", 0.5175, 0.2648, 0.1549], ["O", 0.3335, 0.1891, 0.9966], ["O", 0.1901, 0.0015, 0.4527], ["Nb", 0.885, 0.2498, 0.7236], ["O", 0.7328, 0.0935, 0.4616], ["O", 0.4285, 0.8414, 0.532], ["Sm", 0.2813, 0.3529, 0.134], ["O", 0.3367, 0.7113, 0.0988], ["O", 0.0592, 0.1584, 0.3357], ["O", 0.6526, 0.3972, 0.9414], ["O", 0.1653, 0.4371, 0.9735], ["Nb", 0.3179, 0.6473, 0.2605], ["O", 0.3875, 0.9484, 0.1095], ["O", 0.9145, 0.4891, 0.0138], ["O", 0.584, 0.0805, 0.9945], ["O", 0.49, 0.7677, 0.2944], ["O", 0.8391, 0.0502, 0.9862], ["O", 0.6817, 0.0529, 0.7553], ["O", 0.9301, 0.3318, 0.5757], ["O", 0.1449, 0.919, 0.1993], ["O", 0.1347, 0.7568, 0.9648], ["O", 0.4036, 0.6141, 0.4424], ["O", 0.4566, 0.3245, 0.7178], ["O", 0.6548, 0.5953, 0.4729], ["O", 0.3955, 0.4994, 0.2191]]}, "run_times": ["r²SCAN and HSE06 on the channel's crystal in our DFT code (8 atoms): 44 s on 16 vCPUs (Intel Xeon).", "melt and quench of the insulator on the channel with PET-MAD, 10 runs (224 atoms): 546 to 1,576 s each on 16 vCPUs (AMD EPYC, Intel Xeon).", "r²SCAN relaxation of the stack in our DFT code, 10 runs (224 atoms): 318 to 678 s each on 16 vCPUs (AMD EPYC, Intel Xeon).", "melt, quench and vibrations of the glass with PET-MAD, on its energy's gradient, 6 runs (96 atoms): 2,346 to 3,596 s each on 4 vCPUs (AMD EPYC).", "r²SCAN relaxation of the glass in our DFT code, 6 runs (96 atoms): 144 to 917 s each on 16 vCPUs (AMD EPYC, Intel Xeon).", "levels of the glass in our DFT code, once with HSE06 and twice with dielectric-dependent PBE0, 6 runs (96 atoms): 215 to 375 s each on 16 vCPUs (AMD EPYC)."]}